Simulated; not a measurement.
{"formula": "NiIn2S4", "space_group": "Imma", "property": "lattice thermal conductivity", "of": {"temperature_K": 600}, "method": {"name": "the phonons' Boltzmann equation with three-phonon, four-phonon and isotope scattering but none by spins, and wave-like tunnelling between branches, on forces from r²SCAN", "program": "The DFT code, phono3py 4.13 and FourPhonon 1.3, with our own scripts for the force constants", "known_error": "In our test of r²SCAN near 300 K on 44 crystals that are bonded in three dimensions, it lay typically 13% above single crystals' measured values and 50% above polycrystals', and one in ten was off by a factor of 2. None of those was a metal or a magnet, or held hydrogen."}, "notes": ["The crystal is taken as perfectly ordered, and any mixing of its elements on one kind of site, as in a solid solution, would usually lower the conductivity, and greatly if their masses differ widely.", "The conductivity is a mean over directions, for the perfect lattice as it is at 0 K, whether or not that survives to this temperature.", "The force constants were fitted to the forces in 50 randomly displaced supercells, with Born charges found by perturbation theory with PBEsol+U, on the crystal as relaxed in that, with a U of 6.2 eV on Ni.", "The forces are those of the antiferromagnetic state that was calculated, at 0 K. Heat that the spins carry is left out, and so is their scattering of phonons. That scattering would lower the lattice's part, above all where the spins are disordered. In our test at 300 K, MnF₂, MnO and MnTe, and NiO and Fe₂O₃ with a U, came out at 0.7 to 1.4 times their measured conductivities, but Cr₂O₃ at 3.4 times.", "The strongest bonds set the cubic forces' share, which says little of a loosely held atom.", "The carriers' medians are weighted by the heat that each mode carries, and that of the free path needn't be the product of the other two. These medians follow whichever modes still carry the heat, so more scattering can raise them.", "Branches are counted from the lowest at each wavevector.", "The phonons' mesh has 630 wavevectors, and a listed mode's share of the heat is that of all its equivalent wavevectors together. The modes nearest Γ also stand for the longer waves that the mesh misses, so their shares, and those of the lowest frequencies, depend on the mesh.", "Tunnelling between branches is in the conductivity, and is left out of the shares of the heat and of the medians.", "An element's sites are numbered in the order in which the structure lists them.", "The heat capacity and the diffusivity too are the vibrations' alone.", "Wavevectors q are in the reciprocal axes of the conventional cell.", "The remaining notes are on the crystal's structure and ground state.", "r²SCAN can choose the wrong magnetic order, or give one to a crystal that really has none."], "caution": "The crystal's structure or ground state is in some doubt; see the notes after the results.", "values": {"conductivity_W_per_m_K": 3.4, "conductivity_by_axis_W_per_m_K": {"a": 3.3, "b": 3.5, "c": 3.5}, "isotopically_pure_conductivity_W_per_m_K": 3.4, "conductivity_in_100_nm_grains_W_per_m_K": 2.0, "conductivity_by_axis_within_one_100_nm_grain_W_per_m_K": {"a": 1.9, "b": 2.1, "c": 1.9}, "frequency_below_which_heat_is_carried_in_100_nm_grains_cm-1": {"50%": 50, "90%": 128}, "percent_of_heat_by_the_lowest_three_branches_in_100_nm_grains": 67, "lattice_thermal_diffusivity_mm2_per_s": 1.8, "isochoric_heat_capacity_MJ_per_m3_K": 1.93, "heat_carriers": {"median_free_path_nm": 70, "median_speed_km_per_s": 2.8, "median_lifetime_ps": 21, "percent_of_heat_capacity_that_carries_half_the_heat": 0.29}, "frequency_below_which_heat_is_carried_cm-1": {"50%": 38, "90%": 101}, "percent_of_heat_by_frequency_cm-1": {"0 to 20": 13, "20 to 40": 42, "40 to 60": 23, "60 to 80": 7, "80 to 100": 4, "100 to 120": 3, "120 to 140": 2, "over 140": 5}, "percent_of_heat_by_branch": {"1": 23, "2": 37, "3": 21, "4": 3, "5": 3, "6": 0, "7 to 42": 13}, "modes_that_carry_the_most_heat": [{"branch": 2, "at": "q = (0, 1/7, 0)", "equivalent_wavevectors": 2, "frequency_cm-1": 20, "speed_km_per_s": 3.1, "lifetime_ps": 130, "percent_of_heat": 3.7}, {"branch": 2, "at": "q = (0, 0, 1/5)", "equivalent_wavevectors": 2, "frequency_cm-1": 20, "speed_km_per_s": 3.0, "lifetime_ps": 140, "percent_of_heat": 3.7}, {"branch": 3, "at": "q = (0, 1/7, 0)", "equivalent_wavevectors": 2, "frequency_cm-1": 34, "speed_km_per_s": 5.3, "lifetime_ps": 43, "percent_of_heat": 3.5}, {"branch": 1, "at": "q = (0, 0, 1/5)", "equivalent_wavevectors": 2, "frequency_cm-1": 20, "speed_km_per_s": 3.0, "lifetime_ps": 130, "percent_of_heat": 3.3}, {"branch": 2, "at": "q = (1/9, 0, 0)", "equivalent_wavevectors": 2, "frequency_cm-1": 16, "speed_km_per_s": 3.1, "lifetime_ps": 170, "percent_of_heat": 3.3}, {"branch": 2, "at": "q = (1/9, 1/7, 0)", "equivalent_wavevectors": 4, "frequency_cm-1": 25, "speed_km_per_s": 3.0, "lifetime_ps": 80, "percent_of_heat": 3.1}, {"branch": 2, "at": "q = (1/9, 1/7, 1/5)", "equivalent_wavevectors": 8, "frequency_cm-1": 31, "speed_km_per_s": 3.0, "lifetime_ps": 44, "percent_of_heat": 3.1}, {"branch": 3, "at": "q = (1/9, 0, 0)", "equivalent_wavevectors": 2, "frequency_cm-1": 26, "speed_km_per_s": 5.0, "lifetime_ps": 60, "percent_of_heat": 3.1}], "heat_capacity_weighted_anharmonic_linewidth_percent_of_frequency": 3.9, "cubic_forces_at_classical_thermal_displacements_percent_of_harmonic": 27, "four_phonon_percent_of_heat_carrying_phonons_scattering": 12, "tunnelling_percent_of_conductivity": 7}, "structure": {"cell": {"a": 7.426, "b": 7.523, "c": 10.489}, "sites": [["Ni", "4c", 0.25, 0.25, 0.25], ["In", "4a", 0, 0, 0], ["In", "4e", 0, 0.25, 0.6332], ["S", "8h", 0, 0.0349, 0.2458], ["S", "8i", 0.2407, 0.25, 0.018]], "relaxed_in": "r²SCAN", "starting_structure": "a calculated one from the Materials Project"}, "ground_state": {"method": "r²SCAN", "program": "dft", "energy_above_hull_meV_per_atom": 0, "magnetic_order": "antiferromagnetic"}, "notes_on_the_results": {"notes": ["The conductivity would be 13% higher without four-phonon scattering, and unchanged in the relaxation-time approximation.", "Our own correction for the longest sound waves, which phono3py's mesh samples poorly, gives 17% of the conductivity.", "The grains' walls are taken to scatter every phonon. The conductivity in grains includes 0.23 W/(m K) of tunnelling, which was calculated again with the walls' scattering added to the modes' widths. The values by axis within one grain include tunnelling.", "Tunnelling isn't calculated again for the mean values without four-phonon scattering and with one isotope of each element, but is held at 0.23 W/(m K).", "By the fitted force constants, the lowest optical mode at Γ is 63 cm⁻¹, moving the atoms mostly along a, with 83% of its kinetic energy on In (83% on In1) and 13% on S (12% on S2); and the lowest mode of the waves that double the cell, at q = (1/2, 0, 1/2), is 48 cm⁻¹, moving the atoms mostly along b, with 73% of its kinetic energy on In (57% on In1 and 16% on In2) and 23% on S (17% on S2). A mode can be low because its atoms are heavy, so these shares needn't show which atom is held most loosely.", "A separate calculation of its harmonic spectrum, by frozen waves, found no imaginary mode at its own wavevectors.", "The remaining notes are on the crystal's structure and ground state.", "Without a U, the gap in r²SCAN of a compound with moments on an open d shell can be several times too narrow."]}, "run_times": {"this_property": ["Drawing of randomly displaced supercells: 2 s on 4 vCPUs (AMD EPYC).", "r²SCAN single point, 54 runs (spin-polarised): from 27 s (84 atoms, 4 k-points) to 3.2 min (140 atoms, 2×2×2 k-mesh) on 16 vCPUs (AMD EPYC), summing to 64 min.", "PBEsol+U single point (28 atoms, 3×3×3 k-mesh, spin-polarised): 20 s on 4 vCPUs (AMD EPYC).", "PBEsol+U single point, 2 runs (28 atoms, spin-polarised): 15 s (64 k-points) and 17 s (72 k-points) on 16 vCPUs (AMD EPYC).", "PBEsol+U relaxation (28 atoms, 36 k-points, spin-polarised, 5 steps): 19 s on 16 vCPUs (AMD EPYC).", "PBEsol+U single point with band energies, 2 runs (28 atoms, 72 k-points, spin-polarised): 13 s (bands at 4 k-points) and 38 s (bands at 72 k-points) on 16 vCPUs (AMD EPYC).", "PBEsol+U DFPT permittivity and Born charges with their ground state (28 atoms, 36 k-points, 100-point k-mesh for the density and further k-points of its own for the field's response, spin-polarised): 2.5 min on 32 vCPUs (AMD EPYC).", "phono3py and FourPhonon, phonon Boltzmann transport with three-phonon scattering and randomly sampled four-phonon processes, after a fit of force constants to given forces (14 atoms, 630 three-phonon q-points): 4.0 min on 16 vCPUs (Intel Xeon).", "Together these used 20 vCPU-hours."]}}